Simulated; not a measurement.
{"formula": "Mg3In2Sn2", "space_group": "C2/m", "property": "orbital make-up of the electronic states", "method": {"name": "r²SCAN, with Löwdin's projections of the states", "program": "our DFT code", "known_error": "In our tests on 61 crystals, our DFT code and VASP agreed within 0.05 eV on a centre and 1 point on a share nine times in ten, but another choice of orbitals often changes a share by 10 to 60% of itself, and typically moves a centre by 0.1 eV, or by 0.3 for an early metal's d and 0.7 for a metal's p."}, "notes": ["Our DFT code projects the states on free atoms' orbitals, made orthogonal by Löwdin's method, and our own script averages over energy, so counts and shares are approximate.", "A shell's centre is the mean energy of the middle 80% of its filled states, over all its element's atoms, and its marks are the means around their 10% and 90% points. Its count includes its share of the bonds, so a formally empty shell has one too.", "Energies are from the Fermi level, and states are counted down to −17 eV. A shell may have gaps between its marks, so its centre is a mean and needn't be a level. Weight in a distant band can pull a mark far out, and the centre too.", "Densities of states are of both spins, and are converged to about 5%, except beside narrow peaks and in dips. Those at the Fermi level are averaged over about 0.1 eV, so beside a steep edge they take in its tail.", "The rest of the states lies in shells that aren't named, such as most elements' outer s, or in no orbital, as between the atoms. Most metals' empty p shells aren't projected on, so their neighbours' counts and shares take in part of that weight.", "These states are calculated without spin–orbit coupling, which would split In 5p and Sn 5p.", "The remaining notes are on the crystal's structure and ground state.", "r²SCAN puts grey tin, the reference for Sn, about 0.1 eV per atom too far below white tin, the metal (against the real difference in Mehl et al., arXiv:2010.07168). So a metal's formation energy can be about 0.1 eV too high for each Sn atom, as our fit to measured intermetallics also finds, with a wide scatter. That changes its energy above the hull only where elemental Sn is a competing phase."], "values": {"filled_shells": {"In 5s": {"electrons_per_atom": 1.4, "centre_eV": -5.22, "lower_mark_eV": -8.7, "upper_mark_eV": -1.2}, "In 5p": {"electrons_per_atom": 2.4, "centre_eV": -3.02, "lower_mark_eV": -7.6, "upper_mark_eV": -0.7}, "Sn 5s": {"electrons_per_atom": 1.6, "centre_eV": -7.17, "lower_mark_eV": -9.0, "upper_mark_eV": -2.9}, "Sn 5p": {"electrons_per_atom": 3.4, "centre_eV": -2.34, "lower_mark_eV": -5.5, "upper_mark_eV": -0.5}}, "states_at_the_fermi_level_per_eV_per_atom": 0.31, "mean_states_per_eV_per_atom_in_ranges_from_the_fermi_level": {"−1.5 to 0 eV": 0.45, "−0.3 to 0 eV": 0.36, "0 to 0.3 eV": 0.28, "0 to 1.5 eV": 0.31}, "shares_at_the_fermi_level_percent": {"Sn 5p": 45, "In 5p": 29, "In 5s": 11, "Sn 5s": 3, "the rest": 11}, "states_at_the_fermi_level_per_eV_per_atom_of_its_element": {"In 5s": 0.13, "In 5p": 0.32, "Sn 5s": 0.035, "Sn 5p": 0.49}}, "structure": {"cell": {"a": 15.374, "b": 4.456, "c": 5.258, "beta": 96.32}, "sites": [["Mg", "2a", 0, 0, 0], ["Mg", "4i", 0.2674, 0, 0.2572], ["In", "4i", 0.0993, 0, 0.5451], ["Sn", "4i", 0.3692, 0, 0.814]], "relaxed_in": "r²SCAN", "starting_structure": "a calculated one from the Alexandria database"}, "ground_state": {"method": "r²SCAN", "program": "our DFT code", "energy_above_hull_meV_per_atom": 87, "magnetic_order": "none"}, "notes_on_the_results": {"notes": ["Within 1.5 eV of the Fermi level the density of states, per eV and atom and averaged over about 0.1 eV, is highest (0.56) at −1.25 eV. Within 1.5 eV of the Fermi level it is lowest (0.22) at +0.55 eV."]}, "run_times": {"this_property": ["Our DFT code, r²SCAN single point with density of states (7 atoms, 448 k-points, 2,925-point k-mesh for the density of states): 39 s on 16 vCPUs (AMD EPYC)."]}}